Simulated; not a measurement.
{"formula": "NaRuOBr4", "space_group": "C2/m", "property": "relaxed structure and formation energy", "method": {"name": "r²SCAN+rVV10", "program": "dft", "known_error": "On layered crystals in our tests, it missed measured formation enthalpies by 0.08 eV per atom and volumes by 1.9% on average. Its competing phases and elements may have used any of our builds. Put on one zero, their energies agreed within 0.13 meV per atom in nine of ten, but about one magnetic run in fifty ended in another state."}, "notes": ["A learned potential took the relaxation's first steps, and DFT finished it. No distortion of lower symmetry was looked for, except any that an order of spins or orbitals brings, so the crystal may be unstable against one.", "The hull is built from a list of measured and predicted phases of these elements, in the same method. Most of those were relaxed by a learned potential and then loosely by DFT, which in a few left the potential's cell as it was.", "In our tests the cohesive energies of 22 transition metals missed by 0.4 eV per atom on average, and a compound carries its elements' errors in proportion.", "The states at the Fermi level are averaged over about 0.1 eV.", "A label such as Br1 counts that element's sites, in the structure's order.", "The formation energy is relative to bcc Na, hcp Ru, O₂ molecules and solid Br₂.", "Our list of phases has no other structure of this formula, so none was compared.", "Without a U, r²SCAN+rVV10 can turn an insulating oxide or halide with moments into a metal.", "r²SCAN+rVV10 can give a metal moments that are too large, or that the real one lacks, and can choose the wrong order."], "caution": "Some of these results are doubtful; see the notes after them.", "structure": {"cell": {"a": 13.04, "b": 3.634, "c": 7.305, "beta": 107.86}, "sites": [["Na", "2a", 0, 0, 0], ["Ru", "2d", 0, 0.5, 0.5], ["O", "2c", 0, 0, 0.5], ["Br", "4i", 0.3545, 0, 0.1818], ["Br", "4i", 0.3648, 0, 0.6805]], "relaxed_in": "r²SCAN+rVV10", "before_relaxation": {"source": "a calculated one, made by putting other elements into a structure from the Materials Project or the Crystallography Open Database and relaxing it with the learned potential PET-OMat", "space_group": "C2/m", "cell": {"a": 14.343, "b": 3.659, "c": 7.405, "beta": 105.83}, "sites": [["Na", "2a", 0, 0, 0], ["Ru", "2d", 0, 0.5, 0.5], ["O", "2c", 0, 0, 0.5], ["Br", "4i", 0.3702, 0, 0.1905], ["Br", "4i", 0.3741, 0, 0.6811]]}}, "values": {"formation_energy_eV_per_atom": -0.853, "energy_above_hull_meV_per_atom": 66, "cohesive_energy_eV_per_atom": 3.22, "band_gap_eV": 0.0, "states_at_fermi_level_per_eV_per_atom": 0.54, "unenhanced_sommerfeld_coefficient_mJ_per_K2_per_mol_of_atoms": 1.27, "density_g_per_cm3": 4.63, "volume_Å3_per_atom": 23.54, "magnetic_order": "antiferromagnetic", "kind_of_order_is_decided_in_this_method": false, "net_moment_μB_per_formula_unit": 0.0, "dimensions_of_bonding": 2, "is_polar": false, "nearest_neighbours_Å": {"Ru–O": 1.82, "Ru–Br": 2.5, "Na–Br": 3.05}, "neighbours": {"Na": "8 Br (4 at 3.05 and 4 at 3.20 Å) [NaBr₈ cube]", "Ru": "2 O at 1.82 Å (180° apart) and 4 Br (2 at 2.50 and 2 at 2.51 Å) [RuO₂Br₄ octahedron]", "O": "2 Ru at 1.82 Å (180° apart)", "Br1": "1 Ru at 2.51 Å and 2 Na at 3.20 Å", "Br2": "1 Ru at 2.50 Å and 2 Na at 3.05 Å"}, "shortest_distances_of_other_pairs_Å": {"Na–Na": 3.63, "Ru–Ru": 3.63}, "lowest_mixture_of_other_formulas": [{"formula": "RuOBr2", "space_group": "Immm", "share_of_atoms": 0.571, "formation_energy_eV_per_atom": -0.708, "structure_is_by_analogy": true}, {"formula": "NaBr", "space_group": "Fm-3m", "share_of_atoms": 0.286, "formation_energy_eV_per_atom": -1.8, "structure_is_from": "the Materials Project"}, {"formula": "Br2", "share_of_atoms": 0.143}], "energy_above_that_mixture_meV_per_atom": 66}, "notes_on_the_results": {"notes": ["Through its 8 Br, Na shares faces with 2 Na, and edges with 4 Ru. Through its 2 O and 4 Br, Ru shares edges with 4 Na, and corners with 2 Ru (Ru–O–Ru 180°).", "The strongest bonds, judged by their lengths, form layers, and the shortest contact between those is Br–Br at 3.65 Å.", "The magnetic order is undecided, since the lowest states are too close to rank with confidence."]}, "run_times": {"relaxation_and_ground_state": ["r²SCAN+rVV10 single point, 3 runs (60 k-points, spin-polarised): from 12 s (7 atoms) to 24 s (28 atoms, light settings) on 16 vCPUs, summing to 58 s.", "r²SCAN+rVV10 single point, 16 runs (light settings): from 6 s (7 atoms, 200 k-points) to 33 s (14 atoms, 96 k-points, spin-polarised) on 4 vCPUs, summing to 4.8 min.", "r²SCAN+rVV10 single point (14 atoms, 96 k-points, spin-polarised, light settings): 3 s on one H100 GPU.", "r²SCAN+rVV10 relaxation, 3 runs (spin-polarised): from 17 s (14 atoms, 270 k-points, 5 steps) to 43 s (7 atoms, 560 k-points, 6 steps) on 16 vCPUs, summing to 83 s.", "r²SCAN+rVV10 relaxation (7 atoms, 225 k-points, spin-polarised, 8 steps): 49 s on 4 vCPUs (AMD EPYC 9R45).", "r²SCAN+rVV10 relaxation (7 atoms, 540 k-points, spin-polarised, 6 steps): 5 s on one H100 GPU.", "r²SCAN+rVV10 single point with band energies (14 atoms, 270 k-points, bands at 202 k-points, spin-polarised): 29 s on 16 vCPUs (AMD EPYC).", "Together these used 68 vCPU-minutes and 9 s of an H100."]}}